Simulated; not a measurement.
{"formula": "ThTeO5", "space_group": "C2/c", "property": "spin–orbit splittings at the band edges", "method": {"name": "r²SCAN with spin–orbit coupling", "program": "dft", "known_error": "In our tests on 11 semiconductors with no atom heavier than tellurium, r²SCAN's split-off energies were typically 5% under the measured ones (in Carrier and Wei, arXiv:cond-mat/0403409), while its gaps are usually too narrow, and its spin splittings have had only one test against measurement (Sakano et al., arXiv:1205.3005)."}, "notes": ["The bands, and so the gap, were made self-consistent with spin–orbit coupling, with no atom moved.", "The crystal has an inversion, which with time reversal keeps every level twofold, so no band's spins are split.", "Coordinates of k are in the reciprocal axes of the conventional cell.", "The remaining notes are on the crystal's structure and ground state.", "The gap in r²SCAN is typically 20 to 30% too narrow, by our tests."], "structure": {"cell": {"a": 9.019, "b": 6.597, "c": 7.726, "beta": 115.39}, "sites": [["Th", "4e", 0, 0.4611, 0.25], ["Te", "4a", 0, 0, 0], ["O", "4e", 0, 0.076, 0.25], ["O", "8f", 0.009, 0.2888, 0.9723], ["O", "8f", 0.2288, 0.0153, 0.6168]], "relaxed_in": "r²SCAN", "starting_structure": "a guess, made by putting other elements into another crystal's structure, and relaxing or resizing it with learned potentials"}, "values": {"r²SCAN_gap_without_the_coupling_eV": 2.76, "r²SCAN_gap_with_the_coupling_eV": 2.78, "valence_top_at": "Γ", "conduction_bottom_at": "zone-boundary point k = (1, 0, 0)", "valence_spin_splitting_meV": 0, "valence_spin_splitting_coefficient_α_eV_Å": 0, "conduction_spin_splitting_meV": 0, "conduction_spin_splitting_coefficient_α_eV_Å": 0}, "ground_state": {"method": "r²SCAN", "program": "dft", "energy_above_hull_meV_per_atom": 0, "magnetic_order": "none"}, "notes_on_the_results": {"notes": ["Without the coupling, neither edge is a threefold level that lies clear of the other bands, so no split-off energy is given."]}, "run_times": {"this_property": ["r²SCAN+SOC single point with band energies (14 atoms, 48 k-points, with a search for the band edges over many further k-points): 16 s on 16 vCPUs (AMD EPYC)."]}}